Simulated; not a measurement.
{"formula": "La3Pd4Sn7", "space_group": "C2/m", "property": "Bader charges", "method": {"name": "r²SCAN, with Bader's analysis of the density", "program": "our DFT code", "known_error": "In our tests on over 100 crystals, our DFT code's and VASP's mean charges of an element differed by 0.01 e in the median, and by about 0.3 e at most, in perchlorates, where our DFT code's match a calculation with all the electrons."}, "notes": ["Sites are numbered by element in the order of the structure's list, and are given only where an element's atoms differ by 0.05 e or more.", "A Bader charge is not an oxidation state: in a salt it's usually smaller, and in an alloy it also counts how the atoms share the space.", "Our own script averages the atoms' charges, and gives any maximum of the density on a bond between two like atoms of a non-metal or metalloid to those atoms.", "Electrons between the atoms, as in an electride, count as an atom's unless the density has a maximum there.", "The values leave out spin–orbit coupling."], "values": {"mean_charges_e": {"La": 1.5, "Pd": -0.95, "Sn": -0.1}, "charges_of_unlike_sites_e": {"La1": 1.6, "La2": 1.44, "Pd1": -0.89, "Pd2": -1.02, "Sn1": -0.25, "Sn2": -0.05, "Sn3": -0.05, "Sn4": -0.11}, "mean_basin_volumes_Å3": {"La": 23.0, "Pd": 22.8, "Sn": 24.5}}, "structure": {"cell": {"a": 17.259, "b": 4.587, "c": 10.263, "beta": 125.29}, "sites": [["La", "2a", 0, 0, 0], ["La", "4i", 0.3243, 0, 0.3233], ["Pd", "4i", 0.131, 0, 0.8666], ["Pd", "4i", 0.3476, 0, 0.7172], ["Sn", "2c", 0, 0, 0.5], ["Sn", "4i", 0.1678, 0, 0.4316], ["Sn", "4i", 0.3154, 0, 0.9447], ["Sn", "4i", 0.4922, 0, 0.2622]], "relaxed_in": "r²SCAN", "starting_structure": "a calculated one from the Alexandria database"}, "ground_state": {"method": "r²SCAN", "program": "our DFT code", "energy_above_hull_meV_per_atom": 31, "magnetic_order": "none"}, "run_times": {"this_property": ["Our DFT code, r²SCAN single point with Bader charges (14 atoms, 288 k-points): 36 s on 16 vCPUs (Intel Xeon)."]}}